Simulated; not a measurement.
{"formula": "Sr2RuO4", "space_group": "I4/mmm", "property": "relaxed structure and ground state", "method": {"name": "r²SCAN", "program": "dft", "in_general": "The crystal is relaxed with density functional theory in a plane-wave PAW code, using r²SCAN, a meta-GGA functional, with spin. DFT starts from a learned potential's guess (PET-MAD or PET-OMat) where that lies near the starting structure, and from the starting structure too where the guess goes far. A few collinear magnetic orders are tried wherever a moment survives, and the relaxation keeps the starting symmetry unless such an order lowers it. All this is at 0 K, for perfectly ordered crystals, without zero-point energy, spin–orbit coupling, a Hubbard U or long-range dispersion forces.", "caveats": ["The ground state's runs didn't search the filling of the open d or f shell, so a state of lower energy, perhaps with a gap, may have been missed."]}, "caution": "Some of these results are doubtful; see the notes after them.", "structure": {"cell": {"a": 3.89, "c": 12.691}, "sites": [["Sr", "4e", 0, 0, 0.3538], ["Ru", "2a", 0, 0, 0], ["O", "4c", 0, 0.5, 0], ["O", "4e", 0, 0, 0.1618]], "relaxed_in": "r²SCAN", "starting_structure": "a measured one from the Crystallography Open Database", "before_relaxation": {"space_group": "I4/mmm", "cell": {"a": 3.871, "c": 12.702}, "sites": [["Sr", "4e", 0, 0, 0.3538], ["Ru", "2a", 0, 0, 0], ["O", "4c", 0, 0.5, 0], ["O", "4e", 0, 0, 0.163]]}}, "values": {"volume_Å3_per_atom": 13.72, "density_g_per_cm3": 5.88, "formation_energy_eV_per_atom": -2.354, "cohesive_energy_eV_per_atom": 5.39, "band_gap_eV": 0.0, "magnetic_order": "ferromagnetic", "net_spin_moment_μB_per_formula_unit": 2.0, "largest_atomic_spin_moment_μB": 1.09}, "measured": ["Measured at an unlisted temperature: a = 3.871 Å and c = 12.702 Å (Miwa et al., Journal of the European Ceramic Society, 2007; COD 1542588). The relaxed volume is 0.9% larger. In the measured cell, the relaxed fractional coordinates put every atom within 0.02 Å of its measured place."], "notes_on_the_results": {"notes": ["Relaxed Sr₂RuO₄: space group I4/mmm, 7 atoms in the primitive cell, 13.72 Å³ per atom, 5.88 g/cm³", "Neighbours: Sr has 9 O (1 at 2.44, 4 at 2.69 and 4 at 2.76 Å). Ru has 6 O (4 at 1.95 and 2 at 2.05 Å) [RuO₆ octahedron]. O1 has 2 Ru at 1.95 Å (180° apart) and 4 Sr at 2.69 Å. O2 has 1 Ru at 2.05 Å and 5 Sr (1 at 2.44 and 4 at 2.76 Å). The shortest Sr–Ru distance is 3.32 Å, Sr–Sr 3.71 Å and Ru–Ru 3.89 Å.", "Formation energy: −2.354 eV per atom, from fcc Sr (space group Fm-3m, ferromagnetic in r²SCAN, unlike the real metal; the moments lower it by about 8 meV per atom), hcp Ru (space group P6_3/mmc) and O₂ molecules.", "Magnetism: undecided, since the lowest states are too close to rank with confidence. One has opposed spins and no net moment, and the results here are for another, which is ferromagnetic, with a net moment of 2.00 μB per formula unit (μ₀M = 0.243 T). The pairs that O bridges at over 140° are Ru–O–Ru at 3.89 Å (180°). The moments within atomic spheres, whose radii are about 0.4 of each atom's shortest bond and so grow with it, are Ru 1.09, O1 0.20, O2 0.04 μB.", "This is the lowest state found from six collinear starts. On the structure relaxed from parallel spins, rougher runs with fewer k-points give the states these energies in meV per Ru, by the share of Ru–Ru pairs that are opposed: parallel, 0; none at 3.89 Å and all at 6.92 Å, +3.0; 1/4 at 3.89 Å and 1/4 at 6.92 Å, +11.1; half at 3.89 Å and half at 6.92 Å, +52; all at 3.89 Å and half at 6.92 Å (0.7 μB on Ru), +147. With the full k-points, and relaxed only where that promised a gain, the best other state lies 2.1 meV per Ru higher. The list leaves out the state without moments, which lies at +207.", "The Ru ions lie on a symmetry axis with their d level partly filled, and no run started from a Jahn–Teller distortion that alternates from ion to ion. So r²SCAN could have missed a gap that needs such a distortion, or an order of the orbitals or charges.", "Band gap (r²SCAN): none, so it is a metal. Its electrons could fill whole bands, but these overlap the next by at least 1.71 eV. The density of states at the Fermi level, averaged over about 0.1 eV, is 0.22 per eV per atom. Its spin polarisation is 99%, in favour of the minority spin. It is a half-metal: the majority spin has a gap of 0.29 eV, with the Fermi level 0.19 eV above the gap's lower edge."]}, "run_times": {"this_calculation": ["r²SCAN single point, 9 runs: from 3 s (7 atoms, 243 k-points, light settings) to 32 s (14 atoms, 128 k-points, spin-polarised, light settings) on 4 vCPUs, summing to 2.4 min.", "r²SCAN single point, 5 runs (spin-polarised): from 12 s (14 atoms, 144 k-points, light settings) to 71 s (28 atoms, 400 k-points) on 16 vCPUs, summing to 2.9 min.", "r²SCAN relaxation, 3 runs (spin-polarised): from 36 s (7 atoms, 400 k-points, 7 steps) to 87 s (28 atoms, 120 k-points, 6 steps) on 16 vCPUs, summing to 3.2 min.", "r²SCAN single point with band energies, 2 runs (7 atoms, 1,600 k-points, spin-polarised): 9 s (bands at 7 k-points) and 13 s (bands at 210 k-points) on 16 vCPUs (AMD EPYC).", "Together these used 1.9 vCPU-hours."]}}